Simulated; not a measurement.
{"formula": "CaSc2Au4Al", "space_group": "R-3m", "property": "relaxed structure and formation energy", "method": {"name": "r²SCAN", "program": "our DFT code", "known_error": "On alloys and other crystals with few anions or none in our tests, it missed measured formation enthalpies by 0.05 eV per atom and volumes by 1.5% on average. Its competing phases and elements may have used any of our builds. Put on one zero, their energies agreed within 0.13 meV per atom in nine of ten, but about one magnetic run in fifty ended in another state."}, "notes": ["A learned potential took the relaxation's first steps, and DFT finished it. No distortion of lower symmetry was looked for, except any that an order of spins or orbitals brings, so the crystal may be unstable against one.", "The values with spin–orbit coupling rest on a further run, with no atom moved. All the others leave it out. In our tests on six compounds, our DFT code and VASP differed by 0.01 eV per atom on average in the coupling's effect on the formation energy.", "The hull is built from a list of measured and predicted phases of these elements, in the same method. Most of those were relaxed by a learned potential and then loosely by DFT, which in a few left the potential's cell as it was.", "In our tests the cohesive energies of 22 transition metals missed by 0.4 eV per atom on average, and a compound carries its elements' errors in proportion.", "The states at the Fermi level are averaged over about 0.1 eV.", "A label such as Au1 counts that element's sites, in the structure's order.", "The formation energy is relative to fcc Ca, hcp Sc (ferromagnetic in r²SCAN, unlike the real metal; the moments lower that metal by about 40 meV per Sc atom), fcc Au and fcc Al.", "Our list of phases has no other structure of this formula, so none was compared."], "structure": {"cell": {"a": 4.678, "c": 24.953}, "sites": [["Ca", "3a", 0, 0, 0], ["Sc", "6c", 0, 0, 0.2434], ["Au", "6c", 0, 0, 0.1273], ["Au", "6c", 0, 0, 0.3945], ["Al", "3b", 0, 0, 0.5]], "relaxed_in": "r²SCAN", "before_relaxation": {"source": "a calculated one from the Alexandria database", "space_group": "R-3m", "cell": {"a": 4.728, "c": 24.837}, "sites": [["Ca", "3a", 0, 0, 0], ["Sc", "6c", 0, 0, 0.2438], ["Au", "6c", 0, 0, 0.1274], ["Au", "6c", 0, 0, 0.3924], ["Al", "3b", 0, 0, 0.5]]}}, "values": {"formation_energy_eV_per_atom": -0.761, "energy_above_hull_meV_per_atom": 89, "cohesive_energy_eV_per_atom": 4.19, "band_gap_eV": 0.0, "states_at_fermi_level_per_eV_per_atom": 0.37, "unenhanced_sommerfeld_coefficient_mJ_per_K2_per_mol_of_atoms": 0.87, "density_g_per_cm3": 9.95, "volume_Å3_per_atom": 19.7, "magnetic_order": "none", "formation_energy_with_spin_orbit_eV_per_atom": -0.786, "band_gap_with_spin_orbit_eV": 0.0, "states_at_fermi_level_with_spin_orbit_per_eV_per_atom": 0.33, "dimensions_of_bonding": 3, "is_polar": false, "nearest_neighbours_Å": {"Au–Al": 2.63, "Sc–Au": 2.79, "Ca–Au": 3.1}, "neighbours": {"Ca": "8 Au (6 at 3.10 and 2 at 3.18 Å) and 6 Sc at 3.51 Å", "Sc": "7 Au (3 at 2.79, 3 at 2.86 and 1 at 2.90 Å), 3 Al at 3.31 Å and 3 Ca at 3.51 Å", "Au1": "4 Sc (3 at 2.86 and 1 at 2.90 Å), 3 Al at 2.87 Å, 6 Au (3 at 3.16 and 3 at 3.34 Å) and 1 Ca at 3.18 Å", "Au2": "1 Al at 2.63 Å, 3 Sc at 2.79 Å, 3 Ca at 3.10 Å and 3 Au at 3.16 Å", "Al": "8 Au (2 at 2.63 and 6 at 2.87 Å) [cube]"}, "lowest_mixture_of_other_formulas": [{"formula": "ScAu2", "space_group": "I4/mmm", "share_of_atoms": 0.375, "formation_energy_eV_per_atom": -0.874, "structure_is_from": "the Materials Project"}, {"formula": "ScAuAl", "space_group": "P-62c", "share_of_atoms": 0.375, "formation_energy_eV_per_atom": -0.824, "structure_is_from": "the Materials Project"}, {"formula": "CaAu", "space_group": "P2_1/m", "share_of_atoms": 0.25, "formation_energy_eV_per_atom": -0.853, "structure_is_by_analogy": true}], "energy_above_that_mixture_meV_per_atom": 89}, "notes_on_the_results": {"notes": ["No lower state came from starting with parallel or opposed spins."]}, "run_times": {"relaxation_and_ground_state": ["The learned potential PET-MAD, first guess at the structure, which DFT may not use (8 atoms): 11 s on 4 vCPUs (AMD EPYC).", "Our DFT code, r²SCAN single point, 10 runs: from 10 s (8 atoms, 256 k-points, light settings) to 37 s (16 atoms, 121 k-points, spin-polarised, light settings) on 4 vCPUs (Intel Xeon), summing to 3.5 min.", "Our DFT code, r²SCAN single point, 2 runs (16 atoms, 128 k-points, spin-polarised, light settings): 18 to 24 s each on 16 vCPUs (Intel Xeon).", "Our DFT code, r²SCAN relaxation (8 atoms, 256 k-points, 4 steps): 19 s on 4 vCPUs (Intel Xeon).", "Our DFT code, r²SCAN single point with band energies (8 atoms, 338 k-points, bands at 154 k-points): 13 s on 16 vCPUs (Intel Xeon).", "Our DFT code, r²SCAN single point with density of states (8 atoms, 108 k-points, 864-point k-mesh for the density of states): 32 s on 4 vCPUs (Intel Xeon).", "Our DFT code, r²SCAN+SOC single point with density of states (8 atoms, 108 k-points, 864-point k-mesh for the density of states): 22 s on 16 vCPUs (Intel Xeon).", "Together these used 39 vCPU-minutes."]}}